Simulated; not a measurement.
{"formula": "Ti4PtIn", "space_group": "C2/m", "property": "relaxed structure and formation energy", "method": {"name": "r²SCAN", "program": "dft", "known_error": "On alloys and other crystals with few anions or none in our tests, it missed measured formation enthalpies by 0.05 eV per atom and volumes by 1.5% on average. Its competing phases and elements may have used any of our builds. Put on one zero, their energies agreed within 0.13 meV per atom in nine of ten, but about one magnetic run in fifty ended in another state."}, "notes": ["A learned potential took the relaxation's first steps, and DFT finished it. No distortion of lower symmetry was looked for, except any that an order of spins or orbitals brings, so the crystal may be unstable against one.", "The values with spin–orbit coupling rest on a further run, with no atom moved. All the others leave it out.", "The hull is built from a list of measured and predicted phases of these elements, in the same method. Most of those were relaxed by a learned potential and then loosely by DFT, which in a few left the potential's cell as it was.", "In our tests the cohesive energies of 22 transition metals missed by 0.4 eV per atom on average, and a compound carries its elements' errors in proportion.", "The states at the Fermi level are averaged over about 0.1 eV.", "A label such as Ti1 counts that element's sites, in the structure's order.", "The formation energy is relative to ω-Ti (lower in r²SCAN than its usual form), fcc Pt and tetragonal In.", "Our list of phases has no other structure of this formula, so none was compared."], "values": {"formation_energy_eV_per_atom": -0.449, "energy_above_hull_meV_per_atom": 102, "cohesive_energy_eV_per_atom": 4.92, "band_gap_eV": 0.0, "states_at_fermi_level_per_eV_per_atom": 0.66, "unenhanced_sommerfeld_coefficient_mJ_per_K2_per_mol_of_atoms": 1.56, "density_g_per_cm3": 8.12, "volume_Å3_per_atom": 17.08, "magnetic_order": "none", "formation_energy_with_spin_orbit_eV_per_atom": -0.448, "band_gap_with_spin_orbit_eV": 0.0, "states_at_fermi_level_with_spin_orbit_per_eV_per_atom": 0.66, "dimensions_of_bonding": 3, "is_polar": false, "nearest_neighbours_Å": {"Ti–Pt": 2.73, "Ti–In": 2.86}, "neighbours": {"Ti1": "2 Pt at 2.79 Å, 9 Ti at 2.80 to 3.41 Å and 3 In (2 at 2.88 and 1 at 3.23 Å)", "Ti2": "2 Pt at 2.73 Å, 9 Ti at 2.73 to 3.41 Å and 2 In at 2.86 Å [1 more Pt at 3.30 Å]", "Pt": "8 Ti (4 at 2.73 and 4 at 2.79 Å) and 2 In at 3.22 Å", "In": "10 Ti (4 at 2.86, 4 at 2.88 and 2 at 3.23 Å), 2 Pt at 3.22 Å and 2 In at 3.25 Å"}, "shortest_distances_of_other_pairs_Å": {"Pt–Pt": 3.25}, "lowest_mixture_of_other_formulas": [{"formula": "Ti3Pt", "space_group": "Pm-3n", "share_of_atoms": 0.667, "formation_energy_eV_per_atom": -0.694, "structure_is_from": "the Materials Project"}, {"formula": "TiIn", "space_group": "P4/mmm", "share_of_atoms": 0.333, "formation_energy_eV_per_atom": -0.263, "structure_is_from": "the Materials Project"}], "energy_above_that_mixture_meV_per_atom": 102}, "structure": {"cell": {"a": 10.312, "b": 3.248, "c": 6.431, "beta": 107.89}, "sites": [["Ti", "4i", 0.3289, 0, 0.6781], ["Ti", "4i", 0.336, 0, 0.152], ["Pt", "2a", 0, 0, 0], ["In", "2c", 0, 0, 0.5]], "relaxed_in": "r²SCAN", "before_relaxation": {"source": "a calculated one from the Alexandria database", "space_group": "C2/m", "cell": {"a": 10.331, "b": 3.26, "c": 6.469, "beta": 107.98}, "sites": [["Ti", "4i", 0.3279, 0, 0.6782], ["Ti", "4i", 0.3356, 0, 0.1511], ["Pt", "2a", 0, 0, 0], ["In", "2c", 0, 0, 0.5]]}}, "notes_on_the_results": {"notes": ["No lower state came from starting with parallel or opposed spins."]}, "run_times": {"relaxation_and_ground_state": ["The learned potential PET-MAD, first guess at the structure, which DFT may not use (6 atoms): 15 s on 4 vCPUs (AMD EPYC).", "r²SCAN single point, 8 runs (6 atoms): from 15 s (480 k-points, light settings) to 46 s (480 k-points, spin-polarised, light settings) on 4 vCPUs (Intel Xeon), summing to 3.8 min.", "r²SCAN single point, 4 runs (12 atoms, 240 k-points, spin-polarised, light settings): 13 to 25 s each on 16 vCPUs, summing to 68 s.", "r²SCAN relaxation (6 atoms, 400 k-points, 5 steps): 6 s on 16 vCPUs (AMD EPYC).", "r²SCAN single point with band energies (6 atoms, 480 k-points, bands at 593 k-points): 11 s on 16 vCPUs (Intel Xeon).", "r²SCAN single point with density of states (6 atoms, 225 k-points, 1,800-point k-mesh for the density of states): 8 s on 16 vCPUs (Intel Xeon).", "r²SCAN+SOC single point with density of states (6 atoms, 225 k-points, 1,800-point k-mesh for the density of states): 38 s on 16 vCPUs (Intel Xeon).", "Together these used 51 vCPU-minutes."]}}